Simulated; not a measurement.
{"material": "amorphous SiO₂/largely crystalline HfO₂ with an oxide layer of 50% Ca and 50% V", "family": "dipole layers between amorphous silica and largely crystalline hafnia", "design": {"dopant": "V", "codopant": "Ca", "share": 50}, "added_cations_1e14_per_cm2": {"Ca": 3.63, "V": 3.63}, "method": "Learned potentials made this structure. NEP89 quenched the two films, and PET-MAD relaxed them, and then, with every mass set to 25 u, melted the middle of the stack at 5000 K, held it at 3200 K for 4.5 ps, cooled it to 1400 K in 9 ps and then to 100 K, and relaxed it. r²SCAN at 500 eV (PAW, Γ point, dipole correction) then relaxed it for up to 12 steps, towards 0.12 eV/Å. Atoms tagged 0 stayed where the potentials put them, and those tagged 2 moved as one body. The undoped stacks' and crystalline oxides' values were calculated beforehand in the DFT code, with the same PAW files. A threshold shift is the vacuum step of a blank, which is the same stack with a layer of HfO₂, less this stack's.", "check_against_measurements": "This method missed its check: for six elements, differences between mean shifts were 0.32 V off, where 0.25 was allowed and predicting no change gives 0.44. That supports a large change's direction, and not its size. The other quantities are unchecked. No measured shift was compared for Ca. No measured shift was compared for V.", "limits": "There is no silicon channel, gate metal or fixed charge, and the layer was put at the interface by hand. The potentials have no explicit long-range electrostatics. PET-MAD's energies favour large dipoles more than r²SCAN's do, so it probably exaggerates differences between layers. The slab's free faces can set its gap. The melt's height is fixed by an assumed volume for each oxide, which the added thickness mostly repeats.", "note": "This is one small glass. Its step scatters from glass to glass by 0.6 to 1.2 V, depending on the layer, so only the mean of many is a prediction. A state's shares are as the DFT code divides it among the atoms, and another division would give other shares.", "zero_of_the_shifts": "The blank only adds HfO₂ to HfO₂, which should shift nothing, yet its vacuum step lies 0.26 ± 0.05 V from that of the stack with no layer, for an unknown cause. So the zero of these shifts is unsure by about that much, and those from the blank were mostly more negative than the measured ones.", "threshold_shift_of_all_cells_V": {"mean": -0.454, "standard_error": 0.074, "cells": 126, "mean_from_the_stack_with_no_layer": -0.197}, "r2SCAN": {"vacuum_step_hafnia_less_silica_eV": -0.608, "slab_gap_eV": 1.282, "highest_filled_state_shares": {"Si": 0.05, "O": 0.94, "Hf": 0.0, "V": 0.0, "Ca": 0.01}, "lowest_empty_state_shares": {"Si": 0.02, "O": 0.27, "Hf": 0.0, "V": 0.71, "Ca": 0.0}, "threshold_shift_V": -0.866, "largest_force_left_eV_per_angstrom": 0.107, "dopants": {"Ca": {"effective_coordination_number": 3.52, "oxygen_bond_angstrom": 2.256, "share_of_its_oxygens_on_Si": 0.67, "share_of_its_oxygens_on_Hf": 0.28}, "V": {"effective_coordination_number": 3.76, "oxygen_bond_angstrom": 1.718, "share_of_its_oxygens_on_Si": 0.35, "share_of_its_oxygens_on_Hf": 0.53}}, "Si_O_Si_bridges": 42, "oxygens_on_one_Si": 12, "O_O_bonds": 0}, "structure_from_the_learned_potentials": {"cell_angstrom": [10.5, 10.5, 29.0], "elements": "Si Si O O O O O Si O O Si O O O Si O O O Si O O Si Si O O O O Si O O O O Si O Si O Si O Si O O O O O Si O Si Si Si O O Si Si O O O O O O Si O O O O O Si O Si Si O Si O O O O Hf O Hf Hf Hf O O O O O O Hf Hf Hf O O O Hf Hf Hf O O O O O Hf O O O O Hf Hf O O Hf O Hf O O O Hf Hf O O O Hf Hf O O Hf O Hf Hf O Hf O Hf O O O O O O O O O O O O O O O O O V Ca O O O Ca O O O O Ca V V O Ca O V", "tags": "0001110101000000110010010001101100011110110111111000000001011011000101102221221221121121121221121121222211112222121212121211112221221111111122221111111111111111111111", "positions_angstrom": [[7.484, 8.54, 6.053], [7.099, 0.85, 6.042], [1.597, 6.34, 5.711], [5.166, 0.364, 11.807], [5.649, 3.856, 13.424], [7.875, 0.338, 11.71], [4.735, 9.194, 8.72], [2.707, 8.842, 11.671], [6.748, 2.186, 5.176], [9.811, 2.144, 11.347], [2.865, 2.581, 6.178], [6.34, 3.605, 7.286], [8.898, 7.745, 6.1], [1.711, 3.65, 5.742], [1.023, 4.974, 6.353], [5.766, 0.5, 6.942], [9.703, 6.753, 12.055], [7.348, 7.124, 10.31], [5.43, 6.338, 5.817], [4.28, 2.982, 5.538], [6.518, 2.497, 11.145], [6.027, 9.98, 8.192], [9.657, 0.68, 7.872], [9.952, 4.439, 9.726], [5.428, 6.012, 7.432], [2.886, 7.628, 7.668], [1.308, 4.886, 7.955], [6.835, 3.436, 12.501], [1.179, 6.276, 10.333], [9.919, 5.189, 6.161], [6.618, 0.207, 9.525], [1.426, 8.057, 12.24], [6.574, 5.019, 8.069], [10.076, 2.051, 8.666], [5.82, 3.424, 5.745], [1.523, 2.821, 10.088], [6.464, 0.893, 11.009], [3.308, 2.271, 12.645], [0.869, 6.514, 11.98], [6.456, 7.503, 5.387], [3.704, 1.462, 10.062], [7.548, 4.798, 11.831], [7.07, 8.876, 7.601], [4.131, 8.315, 12.312], [6.762, 5.767, 10.818], [6.298, 4.82, 9.592], [8.612, 6.749, 13.29], [3.677, 1.12, 11.673], [8.899, 1.414, 12.496], [3.097, 2.569, 7.778], [2.08, 8.963, 5.582], [1.762, 10.338, 6.412], [2.645, 7.499, 6.063], [8.332, 1.097, 7.062], [2.472, 10.2, 7.856], [7.482, 9.965, 5.242], [10.321, 6.966, 8.111], [2.758, 8.447, 10.068], [4.007, 6.961, 5.374], [0.372, 5.636, 9.081], [2.587, 10.398, 11.876], [2.395, 1.121, 5.658], [9.509, 10.019, 8.934], [3.695, 4.144, 9.776], [0.201, 0.15, 6.742], [9.241, 6.435, 6.99], [7.943, 5.784, 7.682], [10.434, 2.844, 10.0], [3.154, 8.936, 8.59], [1.608, 5.505, 12.914], [3.007, 2.785, 9.404], [5.884, 4.93, 5.089], [5.687, 4.262, 21.894], [5.689, 7.763, 21.888], [8.215, 0.769, 22.088], [0.139, 7.768, 19.768], [8.212, 7.767, 22.085], [4.43, 0.762, 23.472], [5.459, 0.822, 19.714], [9.68, 4.265, 23.484], [2.96, 7.759, 22.079], [6.668, 7.842, 18.198], [8.947, 3.555, 16.636], [0.44, 0.775, 21.89], [9.353, 0.757, 18.212], [9.672, 5.806, 19.592], [4.432, 4.26, 23.477], [8.098, 2.449, 18.395], [2.923, 9.549, 18.432], [5.72, 2.514, 23.851], [0.31, 9.21, 15.529], [0.436, 4.263, 21.9], [9.681, 7.766, 23.472], [7.988, 6.253, 18.536], [0.532, 4.212, 19.845], [3.281, 2.508, 23.906], [1.57, 9.489, 20.091], [7.017, 7.193, 13.014], [0.472, 9.517, 23.834], [4.314, 2.702, 19.483], [1.849, 9.513, 22.367], [0.438, 7.761, 21.89], [2.964, 0.766, 22.081], [3.282, 9.51, 23.892], [9.565, 9.554, 20.022], [0.252, 0.807, 19.732], [5.559, 4.352, 19.696], [7.25, 4.301, 18.495], [8.531, 6.021, 23.905], [9.684, 0.767, 23.475], [5.691, 0.773, 21.892], [1.845, 2.513, 22.38], [1.438, 7.607, 18.22], [5.72, 9.514, 23.839], [4.315, 5.994, 20.186], [7.097, 6.015, 22.377], [1.515, 7.584, 16.249], [8.212, 4.266, 22.097], [2.86, 6.195, 16.421], [3.282, 6.016, 23.903], [5.385, 7.818, 19.828], [7.099, 9.517, 22.376], [1.558, 2.425, 20.327], [1.986, 4.082, 18.456], [8.134, 9.615, 18.494], [6.83, 2.464, 20.202], [4.429, 7.76, 23.467], [1.844, 6.01, 22.379], [8.533, 9.516, 23.903], [3.004, 5.911, 18.558], [0.471, 6.017, 23.851], [7.096, 2.517, 22.382], [1.61, 6.038, 20.25], [4.073, 0.693, 18.18], [6.867, 9.564, 20.175], [4.333, 9.57, 20.022], [6.865, 6.151, 20.232], [4.023, 7.749, 18.318], [9.623, 2.752, 19.651], [1.646, 0.899, 18.23], [8.533, 2.515, 23.911], [5.72, 6.014, 23.844], [0.472, 2.512, 23.854], [2.961, 4.262, 22.094], [2.741, 9.062, 16.47], [9.568, 0.454, 13.633], [9.236, 7.885, 18.23], [8.294, 9.812, 16.145], [8.971, 8.115, 14.086], [9.352, 9.628, 14.886], [3.445, 4.144, 13.588], [5.184, 6.015, 11.475], [8.777, 5.372, 14.111], [4.749, 5.031, 17.952], [5.186, 6.674, 16.488], [7.668, 5.959, 16.482], [8.031, 2.561, 13.224], [4.627, 6.435, 14.186], [10.369, 5.96, 16.282], [8.639, 8.885, 10.421], [5.262, 7.092, 12.848], [9.005, 5.085, 15.86], [3.204, 2.642, 16.74], [3.787, 6.118, 9.481], [6.824, 0.829, 18.203], [2.922, 2.248, 18.237]]}, "structure_after_r2SCAN": {"cell_angstrom": [10.5, 10.5, 29.0], "elements": "Si Si O O O O O Si O O Si O O O Si O O O Si O O Si Si O O O O Si O O O O Si O Si O Si O Si O O O O O Si O Si Si Si O O Si Si O O O O O O Si O O O O O Si O Si Si O Si O O O O Hf O Hf Hf Hf O O O O O O Hf Hf Hf O O O Hf Hf Hf O O O O O Hf O O O O Hf Hf O O Hf O Hf O O O Hf Hf O O O Hf Hf O O Hf O Hf Hf O Hf O Hf O O O O O O O O O O O O O O O O O V Ca O O O Ca O O O O Ca V V O Ca O V", "tags": "0001110101000000110010010001101100011110110111111000000001011011000101102221221221121121121221121121222211112222121212121211112221221111111122221111111111111111111111", "positions_angstrom": [[7.484, 8.54, 6.053], [7.099, 0.85, 6.042], [1.597, 6.34, 5.711], [5.249, 0.527, 11.833], [5.638, 3.981, 13.263], [7.947, 0.457, 11.687], [4.735, 9.194, 8.72], [2.914, 8.904, 11.683], [6.748, 2.186, 5.176], [9.812, 2.334, 11.296], [2.865, 2.581, 6.178], [6.34, 3.605, 7.286], [8.898, 7.745, 6.1], [1.711, 3.65, 5.742], [1.023, 4.974, 6.353], [5.766, 0.5, 6.942], [9.954, 7.112, 12.109], [7.694, 7.101, 10.179], [5.43, 6.338, 5.817], [4.28, 2.982, 5.538], [6.625, 2.598, 11.056], [6.027, 9.98, 8.192], [9.657, 0.68, 7.872], [9.959, 4.51, 9.684], [5.428, 6.012, 7.432], [2.886, 7.628, 7.668], [1.308, 4.886, 7.955], [6.877, 3.542, 12.431], [1.226, 6.345, 10.317], [9.919, 5.189, 6.161], [6.604, 0.24, 9.518], [1.796, 7.99, 12.343], [6.574, 5.019, 8.069], [10.076, 2.051, 8.666], [5.82, 3.424, 5.745], [1.544, 2.903, 10.042], [6.531, 0.992, 10.974], [3.311, 2.32, 12.691], [1.05, 6.565, 11.979], [6.456, 7.503, 5.387], [3.743, 1.57, 10.086], [7.7, 4.861, 11.831], [7.07, 8.876, 7.601], [4.388, 8.517, 12.301], [7.0, 5.844, 10.78], [6.337, 4.919, 9.614], [8.918, 7.24, 13.361], [3.731, 1.216, 11.69], [8.935, 1.597, 12.427], [3.097, 2.569, 7.778], [2.08, 8.963, 5.582], [1.762, 10.338, 6.412], [2.645, 7.499, 6.063], [8.332, 1.097, 7.062], [2.472, 10.2, 7.856], [7.482, 9.965, 5.242], [10.321, 6.966, 8.111], [2.839, 8.462, 10.092], [4.007, 6.961, 5.374], [0.411, 5.691, 9.074], [2.68, 10.448, 11.852], [2.395, 1.121, 5.658], [9.506, 10.027, 8.935], [3.73, 4.229, 9.702], [0.201, 0.15, 6.742], [9.241, 6.435, 6.99], [7.943, 5.784, 7.682], [10.457, 2.935, 9.936], [3.154, 8.936, 8.59], [1.667, 5.419, 12.832], [3.032, 2.861, 9.386], [5.884, 4.93, 5.089], [6.432, 5.304, 21.988], [6.435, 8.804, 21.981], [8.96, 1.811, 22.182], [0.874, 8.775, 19.882], [8.957, 8.809, 22.179], [5.176, 1.804, 23.565], [6.184, 1.863, 19.8], [10.426, 5.307, 23.577], [3.706, 8.801, 22.172], [7.416, 8.855, 18.286], [9.678, 4.488, 16.793], [1.185, 1.817, 21.984], [10.078, 1.759, 18.301], [10.416, 6.802, 19.676], [5.177, 5.302, 23.571], [8.826, 3.452, 18.52], [3.64, 10.605, 18.512], [6.466, 3.556, 23.945], [0.919, 9.671, 15.107], [1.182, 5.304, 21.994], [10.426, 8.807, 23.566], [8.727, 7.261, 18.645], [1.285, 5.236, 19.949], [4.026, 3.55, 24.0], [2.302, 10.519, 20.138], [7.409, 7.659, 12.794], [1.218, 10.559, 23.928], [5.057, 3.743, 19.546], [2.594, 10.555, 22.461], [1.184, 8.803, 21.983], [3.71, 1.807, 22.175], [4.027, 10.552, 23.986], [10.303, 10.573, 20.122], [0.976, 1.843, 19.826], [6.299, 5.39, 19.792], [7.993, 5.313, 18.624], [9.276, 7.062, 23.999], [10.429, 1.808, 23.568], [6.437, 1.814, 21.986], [2.59, 3.554, 22.474], [2.136, 8.492, 18.341], [6.465, 10.555, 23.933], [5.048, 7.053, 20.268], [7.842, 7.057, 22.47], [2.155, 8.54, 16.373], [8.957, 5.308, 22.191], [3.608, 7.28, 16.487], [4.027, 7.057, 23.996], [6.127, 8.871, 19.911], [7.844, 10.559, 22.469], [2.316, 3.461, 20.411], [2.748, 5.129, 18.545], [8.877, 10.612, 18.604], [7.563, 3.483, 20.299], [5.175, 8.802, 23.56], [2.59, 7.052, 22.473], [9.279, 10.558, 23.997], [3.741, 6.972, 18.663], [1.216, 7.059, 23.945], [7.842, 3.558, 22.476], [2.354, 7.053, 20.362], [4.784, 1.745, 18.258], [7.605, 10.584, 20.271], [5.071, 10.618, 20.107], [7.605, 7.193, 20.329], [4.758, 8.822, 18.369], [10.375, 3.765, 19.749], [2.356, 1.998, 18.307], [9.278, 3.557, 24.004], [6.466, 7.056, 23.937], [1.218, 3.554, 23.948], [3.706, 5.303, 22.188], [3.18, 10.162, 16.61], [9.812, 0.752, 13.494], [9.992, 8.883, 18.338], [9.079, 10.51, 16.238], [9.154, 8.58, 14.234], [9.844, 10.09, 14.841], [3.484, 4.158, 13.683], [5.497, 6.282, 11.492], [9.054, 5.901, 14.24], [5.499, 6.077, 18.046], [5.91, 7.613, 16.542], [8.426, 6.901, 16.61], [8.015, 2.652, 13.22], [5.272, 6.816, 14.243], [11.078, 6.837, 16.126], [8.778, 8.935, 10.526], [5.648, 7.42, 12.808], [9.669, 5.951, 15.923], [3.852, 3.655, 16.764], [3.982, 6.202, 9.563], [7.55, 1.83, 18.292], [3.632, 3.303, 18.295]]}, "run_times": ["melt and quench of 2 cells with the learned potential PET-MAD, 64 runs (166 atoms): 2,355 to 5,177 s each on 4 vCPUs (AMD EPYC, Intel Xeon).", "r²SCAN relaxation, 128 runs (166 atoms): 123 to 894 s each on 16 vCPUs (AMD EPYC, Intel Xeon).", "HSE06 single point, 4 runs (166 atoms): 862 to 1,132 s each on 16 vCPUs (Intel Xeon)."]}